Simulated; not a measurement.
{"material": "amorphous Si₆₂B₃₈ oxide", "family": "silicate glasses and oxynitrides", "design": {"base": "Si", "second": "B", "second_percent": 38, "third": null, "third_percent": 0, "fourth": null, "fourth_percent": 0, "nitrogen": 0}, "nominal_atomic_percent": {"B": 13.52, "O": 64.41, "Si": 22.06}, "method": "One cell of this glass, which learned potentials quenched from the melt and DFT then relaxed. One cell's values scatter about the glass's. Springs kept the hot anions from pairing. So fast a quench leaves more disorder than a real glass has, and the composition may really crystallise or unmix. VASP then calculated the cells in r²SCAN+rVV10 at one k-point, without spin. A cell counts as relaxed if no force is over 0.15 eV/Å. A learned potential proposes how the ions follow a strain or a field, and directions in which it slides are pinned. That can leave one cell's modulus a fifth too high. The moduli are Voigt's averages, an upper bound. Neighbours are counted within 1.32 times the cation's usual distance to its three nearest anions, and their means are over the cations. The mean bond length averages each kind of bond's median. The formation energy is from the elements' crystals and molecules, whose runs had their own cutoff and k-meshes, with no correction. The electrons' responses are plain r²SCAN's. The spectrum is of independent electrons on a finer mesh, with the empty bands raised by HSE06's shift. Tauc's line is fitted where α is 30,000 to 200,000 per cm, and no gap is given where it ends well below the cells' lowest transitions. The index is at 633 nm, from ε∞ in a finite field, with that spectrum's dispersion.", "check_against_measurements": {"summary": "Against measurements on dense films and bulk glasses of oxides and oxynitrides, this method's mean error, and its root-mean-square error in a change, were: density 1% low and 5% (45 cases); Young's modulus 18% low and 21% (29 cases); index 1% high and 3% (34 cases); dielectric constant κ 3% low and 37% (76 cases); Tauc gap 13% low and 23% (31 cases, and 1 with no value). Over amorphous materials of all sorts, they were 1% high and 2% for 50 bond lengths, and 1% high and 13% for 53 coordination numbers. No formation energy or thermal conductivity was compared.", "properties": {"density": {"bar": "met", "least_change_taken_as_resolved": "12%"}, "Young's modulus": {"bar": "missed, with an error in a change of 21% (23% among films), against a bar of 11% and 64% for predicting no change", "least_change_taken_as_resolved": "26%"}, "refractive index": {"bar": "missed, with an error in a change of 4.1% among films, against a bar of 3.5% and 19% for predicting no change", "least_change_taken_as_resolved": "7%"}, "dielectric constant κ": {"bar": "missed, with an error in a change of 37% (45% among films), against a bar of 15% and 90% for predicting no change", "least_change_taken_as_resolved": "45%"}, "Tauc gap": {"bar": "missed, with an error in a change of 23%, against a bar of 9% and 39% for predicting no change", "least_change_taken_as_resolved": "26%"}, "mean bond length": {"bar": "missed, with an error in a change of 2.7% among films, against a bar of 2% and 22% for predicting no change", "least_change_taken_as_resolved": "4%"}, "mean coordination number": {"bar": "missed, with an error in a change of 13% (15% among films), against a bar of 10% and 69% for predicting no change", "least_change_taken_as_resolved": "17%"}}}, "atoms_in_the_cell": {"B": 14, "O": 67, "Si": 23}, "density_g_per_cm3": 2.078, "youngs_modulus_gpa": 41.025, "mean_coordination": 3.622, "mean_bond_length_angstrom": 1.541, "formation_energy_ev_per_atom": -2.813, "bulk_modulus_gpa": 25.56, "shear_modulus_gpa": 16.643, "failures": [], "structure_from_the_learned_potential": {"cubic_cell_side_angstrom": 11.427, "positions_angstrom": {"B": [[8.609, 8.237, 6.047], [1.944, 5.612, 2.813], [5.25, 4.764, 5.549], [9.39, 2.687, 0.388], [11.087, 4.976, 2.341], [6.574, 5.868, 2.167], [9.117, 4.966, 10.512], [8.606, 5.081, 6.671], [11.097, 7.723, 6.124], [5.893, 1.412, 3.593], [2.351, 11.403, 7.9], [10.537, 2.804, 3.274], [9.823, 3.288, 7.954], [0.446, 9.808, 7.381]], "O": [[2.558, 6.412, 3.735], [5.695, 2.381, 0.685], [7.229, 7.657, 9.072], [1.688, 1.174, 7.903], [3.28, 1.773, 11.219], [1.151, 0.284, 11.272], [8.451, 5.227, 5.332], [6.528, 2.537, 3.142], [5.818, 5.87, 5.022], [3.22, 4.594, 8.222], [5.559, 6.732, 1.876], [10.078, 10.779, 11.083], [8.572, 1.072, 6.094], [7.834, 9.378, 10.956], [5.494, 5.747, 8.918], [1.634, 3.414, 6.556], [9.542, 3.782, 11.02], [10.042, 5.972, 10.392], [1.06, 6.83, 11.189], [0.189, 1.95, 3.146], [3.385, 5.708, 10.56], [7.837, 5.159, 10.058], [11.08, 2.868, 8.316], [0.3, 8.493, 7.051], [5.627, 0.393, 2.713], [5.731, 9.87, 9.264], [10.237, 8.23, 0.157], [9.758, 7.497, 6.124], [10.781, 10.645, 7.409], [10.42, 1.78, 0.418], [3.332, 7.733, 0.817], [3.883, 4.71, 5.698], [11.279, 11.107, 1.952], [5.386, 0.929, 9.939], [2.475, 8.748, 5.363], [0.387, 7.101, 5.141], [1.424, 11.209, 4.19], [8.408, 11.36, 8.416], [7.691, 5.677, 7.487], [1.514, 8.762, 3.212], [0.753, 5.046, 3.153], [3.501, 10.633, 10.572], [5.624, 7.965, 11.054], [3.21, 11.312, 1.613], [1.696, 10.228, 7.687], [10.317, 3.867, 2.437], [4.812, 3.524, 9.977], [8.475, 9.411, 6.719], [11.203, 1.661, 6.069], [6.047, 3.703, 5.931], [9.587, 2.563, 4.216], [9.642, 9.114, 9.133], [10.725, 6.002, 1.52], [8.257, 2.475, 1.123], [10.242, 0.018, 4.327], [3.845, 10.288, 3.857], [4.027, 2.387, 6.858], [3.707, 11.321, 8.113], [9.691, 4.397, 7.174], [7.519, 6.216, 3.093], [7.588, 7.771, 5.281], [5.135, 9.418, 1.748], [8.703, 2.559, 8.293], [5.521, 1.305, 4.905], [2.428, 5.399, 1.555], [6.657, 4.648, 1.551], [6.432, 1.501, 7.401]], "Si": [[4.219, 4.912, 9.444], [0.704, 2.265, 7.231], [9.319, 10.113, 7.907], [7.364, 6.267, 4.699], [7.076, 6.053, 8.926], [3.177, 3.777, 6.833], [6.822, 3.039, 1.616], [2.74, 0.274, 0.11], [9.879, 1.316, 5.226], [4.913, 7.972, 1.064], [5.516, 2.193, 6.263], [10.903, 6.755, 0.099], [2.329, 9.865, 4.145], [8.01, 1.27, 7.601], [4.606, 11.021, 9.427], [4.481, 10.717, 2.448], [1.729, 7.623, 4.412], [2.539, 6.423, 0.296], [0.116, 0.322, 3.394], [9.445, 9.349, 10.727], [4.802, 2.166, 10.808], [11.077, 0.306, 0.467], [6.606, 8.766, 10.077]]}}, "structure_relaxed_by_dft": {"cubic_cell_side_angstrom": 11.431, "positions_angstrom": {"B": [[8.62, 8.219, 6.058], [1.954, 5.611, 2.812], [5.251, 4.766, 5.549], [9.383, 2.684, 0.404], [11.091, 4.975, 2.338], [6.569, 5.881, 2.157], [9.121, 4.96, 10.507], [8.61, 5.074, 6.661], [11.104, 7.704, 6.142], [5.866, 1.431, 3.601], [2.355, 11.426, 7.899], [10.537, 2.796, 3.275], [9.823, 3.279, 7.967], [0.446, 9.83, 7.379]], "O": [[2.577, 6.402, 3.746], [5.713, 2.386, 0.674], [7.233, 7.667, 9.057], [1.69, 1.193, 7.919], [3.29, 1.774, 11.229], [1.149, 0.293, 11.283], [8.45, 5.213, 5.317], [6.492, 2.562, 3.148], [5.824, 5.862, 5.003], [3.216, 4.61, 8.226], [5.557, 6.752, 1.867], [10.092, 10.774, 11.081], [8.581, 1.071, 6.115], [7.838, 9.386, 10.943], [5.504, 5.745, 8.909], [1.625, 3.426, 6.558], [9.52, 3.766, 11.014], [10.064, 5.953, 10.395], [1.065, 6.838, 11.183], [0.189, 1.941, 3.15], [3.404, 5.721, 10.564], [7.847, 5.177, 10.045], [11.083, 2.872, 8.338], [0.291, 8.518, 7.04], [5.601, 0.412, 2.719], [5.731, 9.877, 9.257], [10.226, 8.22, 0.156], [9.766, 7.464, 6.137], [10.784, 10.67, 7.429], [10.408, 1.768, 0.434], [3.333, 7.755, 0.811], [3.881, 4.717, 5.7], [11.279, 11.105, 1.957], [5.39, 0.929, 9.944], [2.487, 8.736, 5.37], [0.408, 7.067, 5.174], [1.43, 11.192, 4.192], [8.394, 11.349, 8.427], [7.702, 5.692, 7.472], [1.498, 8.736, 3.226], [0.761, 5.043, 3.147], [3.495, 10.645, 10.562], [5.632, 7.969, 11.044], [3.2, 11.305, 1.612], [1.703, 10.249, 7.672], [10.325, 3.862, 2.436], [4.807, 3.527, 9.97], [8.502, 9.405, 6.715], [11.204, 1.676, 6.081], [6.045, 3.706, 5.953], [9.583, 2.546, 4.216], [9.655, 9.108, 9.132], [10.734, 6.001, 1.515], [8.266, 2.493, 1.17], [10.261, 0.009, 4.352], [3.844, 10.254, 3.838], [4.02, 2.401, 6.871], [3.714, 11.345, 8.111], [9.681, 4.377, 7.173], [7.52, 6.232, 3.081], [7.602, 7.758, 5.286], [5.152, 9.441, 1.719], [8.707, 2.545, 8.312], [5.503, 1.315, 4.916], [2.434, 5.419, 1.548], [6.648, 4.661, 1.543], [6.426, 1.499, 7.413]], "Si": [[4.225, 4.922, 9.441], [0.701, 2.278, 7.245], [9.323, 10.117, 7.913], [7.37, 6.263, 4.686], [7.084, 6.062, 8.907], [3.167, 3.791, 6.838], [6.818, 3.053, 1.625], [2.738, 0.277, 0.109], [9.883, 1.313, 5.239], [4.918, 7.987, 1.049], [5.51, 2.196, 6.278], [10.91, 6.753, 0.096], [2.33, 9.844, 4.146], [8.004, 1.264, 7.617], [4.608, 11.03, 9.423], [4.481, 10.721, 2.44], [1.737, 7.602, 4.433], [2.547, 6.439, 0.286], [0.121, 0.311, 3.401], [9.451, 9.347, 10.725], [4.809, 2.174, 10.809], [11.078, 0.303, 0.471], [6.608, 8.773, 10.063]]}}, "run_times": ["melt and quench on the learned potential PET-MAD-S 1.6 (with VASP's single points, to correct its pressure), 6 runs (101 to 104 atoms): 5,650 to 7,443 s each on 4 vCPUs (AMD EPYC).", "r²SCAN+rVV10 relaxation in VASP, 6 runs (101 to 104 atoms): 232 to 429 s each on 16 vCPUs (AMD EPYC, Intel Xeon).", "r²SCAN response to a field in VASP, 4 runs (101 to 104 atoms): 1,129 to 1,449 s each on 16 vCPUs (AMD EPYC).", "r²SCAN response to a field in VASP (again, by damped steps, as the Born charges had missed their sum rule), 4 runs (101 to 104 atoms): 959 to 2,070 s each on 16 vCPUs (AMD EPYC, Intel Xeon).", "r²SCAN+rVV10 force constants in VASP, 4 runs (101 to 104 atoms): 422 to 773 s each on 16 vCPUs (AMD EPYC, Intel Xeon).", "r²SCAN+rVV10 elastic constants in VASP, 6 runs (101 to 104 atoms): 752 to 1,193 s each on 16 vCPUs (AMD EPYC).", "HSE06 levels in VASP, 4 runs (101 to 104 atoms): 120 to 221 s each on 16 vCPUs (AMD EPYC, Intel Xeon).", "r²SCAN optical spectrum in VASP, 4 runs (101 to 104 atoms): 351 to 750 s each on 16 vCPUs (AMD EPYC, Intel Xeon)."]}